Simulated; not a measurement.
{"layers_of": "Cl", "formula": "Cl", "series": "Only the coverage changes.", "face": "CoSi(100)", "about": "Part of a network of reactions for the thermal atomic layer deposition of CoSi on itself. The slab was cut from the crystal at rev-vdW-DF2's lattice (a = 4.419 Å), and is 7.5 Å thick, with its lowest 50% of atoms held and Co and Si outermost. In rev-vdW-DF2 it had the lowest surface energy, by only 1 to 3%, of 29 endings of 6 low-index faces that aren't polar, each in its smallest cell, at chemical potentials midway between those of the film's equilibria with its two neighbouring solids. In rev-vdW-DF2's tests of this slab with Cl, CO and an adatom, a finer k-mesh than the energies' moved an energy of adsorption by up to 0.008 eV (0.5%), a wider cell (where the site was the same) by 0.005 eV (0.3%), and more held layers by 0.01 eV (0.7%), where the percentages are of those energies' mean size. The clean slab has no moment in rev-vdW-DF2, but r²SCAN+rVV10 has a magnetic state that is 20 meV an atom lower, which isn't used.", "method": "Plane-wave PAW DFT in our DFT code. rev-vdW-DF2 made the structures and vibrations, from starts that learned potentials proposed, and r²SCAN+rVV10, optB88-vdW and RPBE are single points on those structures. optB88-vdW is close kin to rev-vdW-DF2, so their agreement shows little. RPBE has no dispersion, so it binds large fragments too weakly, to the slab and to each other. A star marks what is adsorbed. Energies are electronic, with no zero-point energy unless they say so. PET-MAD ran with D3 dispersion. The slab is Co48Si48, with its lowest 48 atoms held, in a cell of 1.17 nm² by 25 Å, with a dipole correction. Its k-mesh is 2×2 shifted for structures and 3×3 for energies, which are extrapolated from a Gaussian smearing of 0.2 eV. Each energy had a search for lower electronic states. rev-vdW-DF2's also tested for a magnet, and the other methods have spin only where it found one. Each layer is the lowest that was found with every copy whole and touching the slab, and with no atom of the slab over about 1.8 Å from its site. It has to repeat with the cell, so an order that doesn't fit is missed. Copies may not come within bonding distance, of about 1.25 single bonds, except by metal, Si or B atoms, or as bare P. Nothing here tests a layer against breaking up, or against a compound of the film.", "known_errors": ["Against 9 binding energies of H, O and small molecules on Ru, Rh and Ir, derived from measurements, the mean absolute error was 0.33 eV (29% of the mean size) in rev-vdW-DF2, 0.49 (43%) in r²SCAN+rVV10, 0.33 (29%) in optB88-vdW and 0.29 (25%) in RPBE. In rev-vdW-DF2, all of them were too strong. RPBE's error is mostly that of NH₃ and two alkanes, which it binds too weakly or not at all. In rev-vdW-DF2, 7 differences between them of over 0.2 eV (0.61 on average) were 25% off, and 100% had the right sign. So rev-vdW-DF2 missed our pass mark (0.2 eV and 25%, with differences under 50% off and 85% right in sign). Trends between faces are barely tested. No measured case had a halogen, a precursor or a large ligand, or was on Mo or a compound.", "Against the 7 densest layers seen in vacuum on Ru and Rh, the mean absolute error was 0.10 of a layer (17% of the mean size) in rev-vdW-DF2, 0.14 (23%) in r²SCAN+rVV10, 0.10 (17%) in optB88-vdW and 0.08 (14%) in RPBE. Ours end where one more molecule binds by under 30 kT, partly at assumed temperatures, and Cl's and Br's were 56% and 31% too dense in rev-vdW-DF2, though slow sticking may limit the measured ones. Against 2 measured falls of binding with coverage on Ru, the mean absolute error was 0.18 eV (41% of the mean size) in rev-vdW-DF2, 0.15 (34%) in r²SCAN+rVV10, 0.18 (40%) in optB88-vdW and 0.07 (16%) in RPBE. So rev-vdW-DF2 met our pass mark (20% in the layers, and 0.2 eV and 50% in the falls). No measured case was of a large ligand, or on Mo or a compound.", "For 42 random fragments and faces, a search twice as long from another seed differed by 0.010 eV a copy on average over 216 counts (4% of their mean change with coverage), and 0.24 at worst, where no atom of the slab had moved by over 0.8 Å. Where one had, it was 0.037 eV a copy on average over 69 counts (11% of their mean change with coverage), and 0.23 at worst.", "In 54 random cases with no spin in the narrower cells, VASP's r²SCAN+rVV10 gave the changes in a copy's mean energy with coverage within 0.011 eV of this program's on average (2.4% of their mean size), and 0.05 eV at worst."], "search": "At each count the learned potential PET-MAD began 64 to 96 relaxations, of ordered and random arrangements and of changes to the lowest. Another learned potential also ranked the lowest, with short anneals. DFT relaxed up to 4 of each count, and a lower one may exist.", "reaction": "½ Cl2(g) → Cl*", "how_to_read": "A further copy's energy is the mean for those added since the row before. Structures have z from the clean slab's highest atom. Only the last listed copy vibrates, with everything else still, and it needn't be a typical one.", "clean_face_in_rev-vdW-DF2": {"sides_Å": [[12.5, 0.0], [-3.12, 9.37]], "repeats_of_its_smallest_cell": 6, "work_function_eV": 4.79, "highest_atoms_Å": "Si 7.82 3.70 -2.17; Si 10.94 0.57 -2.17; Si 1.57 3.70 -2.17; Si 4.69 0.57 -2.17; Si 4.69 6.82 -2.17; Si -1.56 6.82 -2.17; Co 5.61 4.66 -2.16; Co 8.74 1.54 -2.16; Co -0.64 4.66 -2.16; Co 2.48 1.54 -2.16; Co 2.48 7.79 -2.16; Co 8.73 7.79 -2.16; Co 4.73 2.49 -0.87; Co 4.74 8.74 -0.87; Co 10.98 2.49 -0.86; Co -1.52 8.74 -0.87; Co 1.61 5.62 -0.87; Co 7.86 5.61 -0.87; Si 6.86 1.55 -0.64; Si 6.86 7.79 -0.64; Si 0.61 1.55 -0.64; Si 0.61 7.80 -0.64; Si 3.73 4.67 -0.64; Si 9.98 4.67 -0.64; Si 6.35 4.07 0.00; Si 9.47 0.95 0.00; Si 0.10 4.08 0.00; Si 3.22 0.95 0.00; Si 3.22 7.20 0.00; Si 9.47 7.20 0.00; Co 8.46 3.07 -0.07; Co 8.46 9.32 -0.07; Co 2.21 3.08 -0.07; Co 2.21 9.33 -0.07; Co 5.34 6.20 -0.07; Co -0.91 6.20 -0.07"}, "layers": [{"copies": 1, "per_nm²": 0.9, "each_further_copy_eV": {"rev-vdW-DF2": -2.03, "r²SCAN+rVV10": -2.24, "optB88-vdW": -2.04, "RPBE": -1.71, "range": "0.53 eV, 26% of their mean size (0.21 eV without RPBE)", "signs": "agree"}, "in_rev-vdW-DF2": {"copies_by_their_bonds": {"Cl to 1 Co and 1 Si": 1}, "bonds_to_the_slab_Å": {"Cl–Co": "2.38", "Cl–Si": "2.25"}, "mean_bader_charge_e": -0.65, "work_function_eV": 4.94, "largest_move_of_a_slab_atom_Å": 0.08, "the_last_copy's_wavenumbers_cm-1": "86 116 245", "structure_Å": "Cl 8.79 8.05 1.98"}}, {"copies": 4, "per_nm²": 3.4, "each_further_copy_eV": {"rev-vdW-DF2": -2.03, "r²SCAN+rVV10": -2.22, "optB88-vdW": -2.05, "RPBE": -1.68, "range": "0.54 eV, 27% of their mean size (0.19 eV without RPBE)", "signs": "agree"}, "mean_of_all_copies_eV": {"rev-vdW-DF2": -2.03, "r²SCAN+rVV10": -2.23, "optB88-vdW": -2.05, "RPBE": -1.69}, "in_rev-vdW-DF2": {"copies_by_their_bonds": {"Cl to 1 Co and 1 Si": 4}, "bonds_to_the_slab_Å": {"Cl–Co": "2.38 to 2.39", "Cl–Si": "2.23 to 2.24"}, "to_the_nearest_other_copy_Å": "4.40 to 4.43", "mean_bader_charge_e": -0.63, "work_function_eV": 5.38, "largest_move_of_a_slab_atom_Å": 0.1, "the_last_copy's_wavenumbers_cm-1": "87 119 253", "structure_Å": "Cl -0.61 4.92 1.99; Cl 2.53 1.80 1.98; Cl 8.76 8.08 1.99; Cl 8.74 1.78 1.98"}}, {"copies": 6, "per_nm²": 5.1, "each_further_copy_eV": {"rev-vdW-DF2": -1.96, "r²SCAN+rVV10": -2.15, "optB88-vdW": -1.99, "RPBE": -1.59, "range": "0.56 eV, 29% of their mean size (0.19 eV without RPBE)", "signs": "agree"}, "mean_of_all_copies_eV": {"rev-vdW-DF2": -2.01, "r²SCAN+rVV10": -2.2, "optB88-vdW": -2.03, "RPBE": -1.66}, "in_rev-vdW-DF2": {"copies_by_their_bonds": {"Cl to 1 Co and 1 Si": 6}, "bonds_to_the_slab_Å": {"Cl–Co": "2.39", "Cl–Si": "2.23"}, "to_the_nearest_other_copy_Å": "4.42", "mean_bader_charge_e": -0.62, "work_function_eV": 5.61, "largest_move_of_a_slab_atom_Å": 0.09, "the_last_copy's_wavenumbers_cm-1": "86 117 253", "structure_Å": "Cl 2.50 1.80 1.98; Cl -0.62 4.93 1.98; Cl 8.75 8.05 1.98; Cl 8.75 1.80 1.98; Cl 5.63 4.92 1.98; Cl 2.50 8.05 1.98"}}, {"copies": 7, "per_nm²": 6.0, "each_further_copy_eV": {"rev-vdW-DF2": -1.23, "r²SCAN+rVV10": -1.34, "optB88-vdW": -1.3, "RPBE": -0.74, "range": "0.60 eV, 52% of their mean size (0.11 eV without RPBE)", "signs": "agree"}, "mean_of_all_copies_eV": {"rev-vdW-DF2": -1.9, "r²SCAN+rVV10": -2.08, "optB88-vdW": -1.92, "RPBE": -1.53}, "in_rev-vdW-DF2": {"copies_by_their_bonds": {"Cl to 1 Co and 1 Si": 5, "Cl to 1 Co": 1, "Cl to 1 Si": 1}, "bonds_to_the_slab_Å": {"Cl–Co": "2.15 to 2.39", "Cl–Si": "2.11 to 2.23"}, "to_the_nearest_other_copy_Å": "3.39 to 4.38", "mean_bader_charge_e": -0.6, "work_function_eV": 5.87, "largest_move_of_a_slab_atom_Å": 0.27, "the_last_copy_is_bonded": "Cl to 1 Co and 1 Si", "the_last_copy's_wavenumbers_cm-1": "86 118 257", "structure_Å": "Cl 4.26 6.60 1.94; Cl 2.34 9.43 2.20; Cl 5.89 3.65 2.27; Cl 2.48 1.78 1.94; Cl 8.78 8.09 1.99; Cl 8.82 1.77 1.96; Cl -0.62 4.90 1.98"}}, {"copies": 8, "per_nm²": 6.8, "each_further_copy_eV": {"rev-vdW-DF2": -1.25, "r²SCAN+rVV10": -1.35, "optB88-vdW": -1.32, "RPBE": -0.74, "range": "0.61 eV, 52% of their mean size (0.10 eV without RPBE)", "signs": "agree"}, "mean_of_all_copies_eV": {"rev-vdW-DF2": -1.82, "r²SCAN+rVV10": -1.99, "optB88-vdW": -1.85, "RPBE": -1.43}, "in_rev-vdW-DF2": {"copies_by_their_bonds": {"Cl to 1 Co and 1 Si": 4, "Cl to 1 Co": 2, "Cl to 1 Si": 2}, "bonds_to_the_slab_Å": {"Cl–Co": "2.15 to 2.37", "Cl–Si": "2.10 to 2.22"}, "to_the_nearest_other_copy_Å": "3.38 to 3.44", "mean_bader_charge_e": -0.57, "work_function_eV": 6.11, "largest_move_of_a_slab_atom_Å": 0.26, "the_last_copy_is_bonded": "Cl to 1 Co and 1 Si", "the_last_copy's_wavenumbers_cm-1": "103 149 282", "structure_Å": "Cl 2.37 3.18 2.19; Cl 8.62 3.18 2.19; Cl 2.76 6.76 2.26; Cl -3.49 6.76 2.26; Cl 7.39 9.71 1.94; Cl 1.14 9.72 1.94; Cl 5.65 4.87 1.91; Cl -0.60 4.87 1.91"}}, {"copies": 10, "per_nm²": 8.5, "mean_of_all_copies_eV": {"rev-vdW-DF2": -1.69, "r²SCAN+rVV10": -1.85, "optB88-vdW": -1.73, "RPBE": -1.24}, "in_rev-vdW-DF2": {"copies_by_their_bonds": {"Cl to 1 Co and 1 Si": 8, "Cl to 1 Si": 2}, "bonds_to_the_slab_Å": {"Cl–Co": "2.30 to 2.37", "Cl–Si": "2.11 to 2.26"}, "to_the_nearest_other_copy_Å": "3.20 to 3.51", "mean_bader_charge_e": -0.62, "work_function_eV": 5.66, "largest_move_of_a_slab_atom_Å": 1.05, "the_last_copy_is_bonded": "Cl to 1 Co and 1 Si", "the_last_copy's_wavenumbers_cm-1": "116 169 268", "structure_Å": "Cl 8.99 6.73 2.25; Cl 2.75 6.73 2.25; Cl -0.53 4.89 1.94; Cl 5.72 4.89 1.94; Cl 8.94 2.95 2.21; Cl 2.70 2.95 2.21; Cl -0.93 9.26 1.40; Cl 5.32 9.26 1.40; Cl 11.44 0.67 2.19; Cl 5.19 0.67 2.19"}}, {"copies": 12, "per_nm²": 10.2, "mean_of_all_copies_eV": {"rev-vdW-DF2": -1.52, "r²SCAN+rVV10": -1.68, "optB88-vdW": -1.54, "RPBE": -1.01}, "in_rev-vdW-DF2": {"copies_by_their_bonds": {"Cl to 1 Co and 1 Si": 8, "Cl to 1 Si": 2, "Cl to 2 Co": 2}, "bonds_to_the_slab_Å": {"Cl–Co": "2.29 to 2.40", "Cl–Si": "2.12 to 2.27"}, "to_the_nearest_other_copy_Å": "3.12 to 3.15", "mean_bader_charge_e": -0.59, "work_function_eV": 5.54, "largest_move_of_a_slab_atom_Å": 1.03, "the_last_copy_is_bonded": "Cl to 1 Co and 1 Si", "the_last_copy's_wavenumbers_cm-1": "136 176 254", "structure_Å": "Cl 8.40 6.17 1.32; Cl 2.83 0.45 2.28; Cl 2.15 6.17 1.32; Cl 9.07 9.09 2.18; Cl 10.35 3.20 1.43; Cl 0.94 3.31 1.92; Cl 2.82 9.09 2.18; Cl 7.19 3.31 1.92; Cl 5.15 6.57 2.19; Cl 4.10 3.20 1.43; Cl 9.08 0.45 2.28; Cl -1.10 6.57 2.18"}}, {"copies": 13, "per_nm²": 11.1, "mean_of_all_copies_eV": {"rev-vdW-DF2": -1.39, "r²SCAN+rVV10": -1.54, "optB88-vdW": -1.42, "RPBE": -0.87}, "in_rev-vdW-DF2": {"copies_by_their_bonds": {"Cl to 1 Co and 1 Si": 7, "Cl to 1 Si": 3, "Cl to 1 Co and 2 Si": 1, "Cl to 2 Co and 1 Si": 1, "Cl to 1 Co": 1}, "bonds_to_the_slab_Å": {"Cl–Co": "2.17 to 2.42", "Cl–Si": "2.10 to 2.69"}, "to_the_nearest_other_copy_Å": "2.84 to 3.18", "mean_bader_charge_e": -0.57, "work_function_eV": 5.8, "largest_move_of_a_slab_atom_Å": 1.53, "the_last_copy_is_bonded": "Cl to 1 Co and 1 Si", "the_last_copy's_wavenumbers_cm-1": "142 170 329", "structure_Å": "Cl 10.02 3.70 1.69; Cl 2.68 9.14 2.19; Cl 7.00 2.71 1.63; Cl 8.69 7.70 1.84; Cl 7.49 5.23 3.12; Cl 1.05 3.67 1.97; Cl 2.24 6.21 1.23; Cl 2.71 0.50 2.22; Cl 4.13 3.35 1.27; Cl -0.77 6.48 2.12; Cl 9.10 0.46 2.35; Cl 5.04 6.81 2.24; Cl 12.10 1.24 1.68"}}, {"copies": 14, "per_nm²": 11.9, "mean_of_all_copies_eV": {"rev-vdW-DF2": -1.23, "r²SCAN+rVV10": -1.36, "optB88-vdW": -1.26, "RPBE": -0.71}, "in_rev-vdW-DF2": {"copies_by_their_bonds": {"Cl to 1 Co and 1 Si": 8, "Cl to 1 Si": 4, "Cl to 2 Co": 2}, "bonds_to_the_slab_Å": {"Cl–Co": "2.14 to 2.38", "Cl–Si": "2.11 to 2.22"}, "to_the_nearest_other_copy_Å": "2.88 to 3.04", "mean_bader_charge_e": -0.6, "work_function_eV": 5.72, "moment_of_the_cell_μB": 1.01, "largest_move_of_a_slab_atom_Å": 1.45, "the_last_copy_is_bonded": "Cl to 1 Co and 1 Si", "the_last_copy's_wavenumbers_cm-1": "140 256 317", "structure_Å": "Cl 7.07 3.51 1.91; Cl 10.63 0.15 1.64; Cl 4.02 3.16 1.37; Cl 8.10 0.90 2.94; Cl 9.46 7.87 3.24; Cl 4.38 0.15 1.64; Cl 0.82 3.51 1.91; Cl 10.27 3.16 1.37; Cl -0.71 6.31 2.14; Cl 1.85 0.90 2.94; Cl 8.48 6.11 1.18; Cl 5.54 6.31 2.14; Cl 3.21 7.87 3.24; Cl 2.23 6.11 1.18"}}, {"copies": 16, "per_nm²": 13.7, "mean_of_all_copies_eV": {"rev-vdW-DF2": -1.08, "r²SCAN+rVV10": -1.2, "optB88-vdW": -1.12, "RPBE": -0.52}, "in_rev-vdW-DF2": {"copies_by_their_bonds": {"Cl to 1 Si": 6, "Cl to 1 Co and 1 Si": 6, "Cl to 2 Co and 1 Si": 2, "Cl to 1 Co and 2 Si": 2}, "bonds_to_the_slab_Å": {"Cl–Co": "2.16 to 2.36", "Cl–Si": "2.07 to 2.71"}, "to_the_nearest_other_copy_Å": "2.82 to 3.06", "mean_bader_charge_e": -0.61, "work_function_eV": 5.67, "largest_move_of_a_slab_atom_Å": 1.55, "the_last_copy_is_bonded": "Cl to 1 Co and 1 Si", "the_last_copy's_wavenumbers_cm-1": "220 279 316", "structure_Å": "Cl 3.09 2.44 3.21; Cl 1.36 4.50 1.06; Cl 9.34 2.44 3.21; Cl 1.67 0.26 1.30; Cl 0.02 7.17 1.80; Cl 4.59 4.83 1.91; Cl 2.99 7.10 2.37; Cl 7.92 0.26 1.30; Cl 4.71 0.26 1.92; Cl 9.24 7.10 2.37; Cl 7.61 4.50 1.06; Cl 6.33 2.56 3.05; Cl 6.27 7.16 1.80; Cl 0.08 2.56 3.05; Cl -1.66 4.83 1.91; Cl 10.96 0.26 1.92"}}], "denser_layers": "With 17 copies PET-MAD's relaxations left no such layer: one of the slab's atoms left its site (21 starts); two copies came within bonding distance (9 starts); a copy rose out of contact with the slab (2 starts). DFT didn't try that count. So the last row is where the search ended, and a real layer may saturate before or after it.", "unevenness": "In rev-vdW-DF2 these counts lie above patches of a thinner and a denser layer: 14 (0.65 eV a cell). Either the copies gather into islands, or the denser layer rebuilds the face, or the cell or the search missed a lower arrangement.", "lower_structures": ["In rev-vdW-DF2, with 14 in the cell, a start in which one of the slab's atoms left its site ended 0.36 eV a cell lower, so that layer is at best metastable."], "whether_the_methods_agree_on_further_copies": {"margin_eV": 0.05, "on_each_member's_sign": {"agree": 5, "disagree": 0}, "on_each_pair's_order": {"agree": 8, "disagree": 0, "too_close_to_tell": 2}}, "doubts": ["Some of these results are doubtful; see the notes after them."], "notes_on_the_results": {"doubts": ["The layer of 14 has a moment, but r²SCAN+rVV10 would make the whole slab a magnet. So that method ran without spin, and its energy includes rev-vdW-DF2's change with spin, of -0.01 eV.", "With 10, 12, 13, 14, 16 in the cell, atoms of the slab move by up to 1.6 Å, which the listed structures don't show. So those energies include a lifting of atoms or a rebuilding of the face, which wasn't searched for itself. They can lie several eV a cell above the lowest, so no further copy's energy is listed between such a row and the next."]}, "run_times": ["a search for a fragment's layers with the learned potential PET-MAD (114 atoms): 3,923 s on 16 vCPUs (AMD EPYC).", "anneals by molecular dynamics, and relaxations with a learned potential, and not DFT, 10 runs (97 to 112 atoms): 28 to 164 s each on one shared H100.", "relaxations with a learned potential, and not DFT, 10 runs (97 to 112 atoms): 1 to 2 s each on one shared H100.", "rev-vdW-DF2 relaxation of a slab in our DFT code, 37 runs (96 to 112 atoms): 26 to 323 s each on 16 vCPUs (AMD EPYC).", "rev-vdW-DF2 single point on a slab in our DFT code, with a search for lower electronic states, 13 runs (96 to 112 atoms): 18 to 1,337 s each on 16 vCPUs (AMD EPYC).", "r²SCAN+rVV10 single point on a slab in our DFT code, with a search for lower electronic states, 11 runs (96 to 112 atoms): 166 to 257 s each on 16 vCPUs (AMD EPYC).", "optB88-vdW single point on a slab in our DFT code, with a search for lower electronic states, 10 runs (96 to 112 atoms): 42 to 77 s each on 16 vCPUs (AMD EPYC).", "RPBE single point on a slab in our DFT code, with a search for lower electronic states, 10 runs (96 to 112 atoms): 36 to 81 s each on 16 vCPUs (AMD EPYC).", "rev-vdW-DF2 force constants of an adsorbate by finite differences in our DFT code, 10 runs (97 to 112 atoms): 99 to 164 s each on 16 vCPUs (AMD EPYC).", "optB88-vdW single point on a slab in our DFT code, with a search for lower electronic states (110 atoms): 370 s on 32 vCPUs (AMD EPYC).", "RPBE single point on a slab in our DFT code, with a search for lower electronic states (110 atoms): 714 s on 32 vCPUs (AMD EPYC)."]}